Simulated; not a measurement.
{"property": "binding of a point defect to a dislocation", "host": "Si", "host_structure": "diamond-cubic", "dislocation": "Frank partial of interstitial type", "burgers_vector": "1/3⟨111⟩, 3.14 Å long", "line": "⟨110⟩", "fault_plane": "{111}", "form": "5/7 ring, with every atom fourfold (rings as seen along the line)", "defect": "Ir in place of Si", "series": ["Substitutes for Si, and its vacancy, at the Frank partial of interstitial type in Si, by defect", "Ir in place of Si at the dislocations of Si, by dislocation", "Substitutional Ir at the Frank partial of interstitial type in diamond-cubic elements, by host"], "definition": "The defect's energy in the perfect crystal less that at its best place found at the core, each over the same cell without it, so that a positive value means attraction. The defect is defined by the atoms added and removed, and may take any shape. The main value has the Fermi level at the middle of each method's own gap, and on each side the charge that HSE06 makes stable there, among those found. The cores' own bands keep their filling.", "cell": "A periodic cell of 624 atoms, 15.4 Å long along the line, has two straight dislocations of opposite sign, joined by a ribbon of extrinsic stacking fault. Each lies 19 Å from the nearest other, and the cell was strained to cancel its mean stress, except along the line. One dislocation takes the defect.", "method": "Plane-wave PAW DFT in our DFT code, at 0 K, with no vibrations or spin–orbit coupling. Every run has a cutoff of 330 eV (the middle of its fade, and below the program's default for many elements) and Gaussian smearing of 0.01 eV. r²SCAN relaxed the structures, at its own lattice. The values in HSE06 and a dielectric-dependent r²SCAN hybrid (8.5% exact exchange, which is 1/ε∞ in r²SCAN) are single points on those. Each supercell's energy follows our DFT code's search for lower electronic states, magnetic ones included. The reference is a perfect supercell of 576 atoms with the same length along the line. Forces are under 0.02 eV/Å, at the k-point (¼, ¼, ¼). Charged cells have Kumagai and Oba's correction, with r²SCAN's static permittivity (a mean of 11.7), and the two cells are aligned by the potential at the atoms farthest from the cores. A charge counts only where our own test finds its carriers bound to the defect, and not spread through the cell or along a core. A carrier that only a hybrid's own relaxation would trap is missed.", "search": "At the core the learned potential PET-MAD made 66 relaxations, from unlike sites and from random leaps. At each charge of the main search another learned potential relaxed 46 starts. DFT relaxed 14 structures: the lowest of those and some sites picked for their strain or bonding, and at other charges its own lowest. The perfect crystal was searched likewise, with 3 in DFT.", "known_errors": "This kind of calculation missed its small check against measurements. In Si, r²SCAN binds neutral O 44% and neutral B 90% more strongly than measured, and neutral Au 53% more weakly, though measurements average over sites. A weaker check of sites, mostly against images of nitride alloys, passed with 9 of 10: in eight cases in GaN, AlN and diamond (four from one experiment) r²SCAN puts the solute on the observed side of the core, as its size alone would, and in GaN it picks the dislocation that gathers more Al, but not the one that gathers more Mg. Binding energies in other hosts, and the charge levels, are unchecked. In 15 repeats, a cell with 1.8 times the atoms changed r²SCAN's binding by 0.025 eV (3%) on average, and by up to 0.08 eV (20%) for a charged dopant in GaAs. In 5, a longer line changed it by 0.016 eV (1%) on average. In 29 random cases, two searches from different seeds, one twice as wide and neither with exchanges of atoms, gave main values within 0.05 eV in 25. For a vacancy and an interstitial in SiC they differed by 0.6 and 0.7 eV (19 and 66%). In 6 cases the energy at some charge differed by over 0.1 eV, so the other charges and the levels are less sure. On 67 bindings in 14 semiconductors, r²SCAN in VASP differed by 0.024 eV (2%) on average, and at most by 0.18 eV (43%), for Cu in InP. That leaves out five in which VASP ended in another spin state, and those in which it gave no value. In 58 tests of r²SCAN, PBEsol and RPBE on small cells, these settings gave forces within 0.5% of those at 600 eV with the default cores.", "charge": {"at_the_core": -1, "in_the_perfect_crystal": 1}, "binding_energy_eV": {"r²SCAN": 1.09, "HSE06": 1.22, "dielectric-dependent r²SCAN hybrid": 1.14}, "agreement": "All find attraction. They span 0.13 eV, or 11% of their mean size.", "by_charge": {"+1": {"r²SCAN at the core": "5 Si at 2.27–2.62 Å, 0.0 μB", "r²SCAN in the perfect crystal": "4 Si at 2.32 Å, 0.0 μB", "binding_eV": {"r²SCAN": 0.84, "HSE06": 1.01}}, "0": {"r²SCAN at the core": "6 Si at 2.34–2.57 Å, 1.0 μB", "r²SCAN in the perfect crystal": "4 Si at 2.31–2.33 Å, 1.0 μB", "binding_eV": {"r²SCAN": 1.1, "HSE06": 1.18}}, "−1": {"r²SCAN at the core": "6 Si at 2.34–2.54 Å, 0.0 μB", "r²SCAN in the perfect crystal": "4 Si at 2.29–2.30 Å, 0.0 μB", "binding_eV": {"r²SCAN": 1.52, "HSE06": 1.6}}, "−2": {"r²SCAN at the core": "6 Si at 2.34–2.49 Å, 1.0 μB, but not stable while the clean core is neutral, so the core itself may hold these carriers", "r²SCAN in the perfect crystal": "not calculated"}}, "charge_levels": {"about": "Transitions between the charges that count, in eV above the perfect crystal's valence edge, so with no shallow, hydrogen-like ones. HSE06 has only the charges that r²SCAN makes stable, or nearly so, in or near its gap, at the core or in the crystal. The core's are given only within the window in which the clean core stays neutral, as judged by the clean array's bands and by opening a bond to trap two carriers.", "r²SCAN": {"crystal's_gap": 0.77, "in_the_perfect_crystal": {"+1/0": 0.45, "0/−1": 0.76}, "window": [0.16, 0.42], "at_the_core": {"0/−1": 0.33}, "binding_eV_with_the_Fermi_level_at_the_window's_ends": [0.84, 1.16]}, "HSE06": {"crystal's_gap": 1.15, "in_the_perfect_crystal": {"+1/0": 0.61, "0/−1": 0.93}, "window": [0.19, 0.8], "at_the_core": {"+1/0": 0.44, "0/−1": 0.51}, "binding_eV_with_the_Fermi_level_at_the_window's_ends": [1.01, 1.47]}}, "by_place": {"about": "r²SCAN's binding at each unlike place that it relaxed, with the charge 0 there and in the perfect crystal. It leaves out 1 where the defect didn't hold that charge or the other dislocation changed, which may be lower.", "columns": ["x from the core's middle (Å)", "y", "the clean site's volume (% over the crystal's)", "nearest atoms", "binding (eV)"], "rows": [[-0.5, -0.4, -2.9, "6 Si at 2.34–2.57 Å", 1.1], [0.2, 0.8, -3.9, "5 Si at 2.27–2.64 Å", 1.04], [2.0, 0.8, -11.9, "6 Si at 2.34–2.59 Å", 0.74], [8.2, 10.2, 0.0, "4 Si at 2.29–2.34 Å", 0.09, "between the dislocations"]]}, "structures_in_r²SCAN": {"about": "Of the main states. Atoms are given in Å from the guest, with z along the line, and at the core y normal to {111}. The crystal's nearest neighbours are 2.36 Å apart. A Löwdin charge depends on its basis, and suits only a comparison of the two places.", "clean_core": {"period_ang": 3.85, "in_7.70_ang_of_line": {"rings_of_3_4_5_or_7_atoms": {"5": 4, "7": 6}, "atoms_without_their_four_usual_neighbours": {}}, "shortest_and_longest_bonds_ang": {"Si–Si": [2.26, 2.54]}, "least_and_greatest_bond_angle_deg": [86, 133]}, "at_the_core": {"ang_from_the_core's_middle": 0.6, "side": "level with its middle", "clean_site's_Voronoi_volume_percent_over_the_crystal's": -2.9, "clean_site's_neighbours": {"Si": 4}, "electron's_potential_energy_at_the_clean_site_over_the_far_atoms'_eV": 0.02, "nearest_atoms": "6 Si at 2.34–2.54 Å", "ang_off_its_site": 0.74, "host_atoms_that_moved_over_0.3_bonds": 0, "Lowdin_charge_e": 0.22, "moment_added_to_the_cell_muB": 0.0, "charge_correction_eV": 0.06, "atoms": ["Ir 0.00 0.00 0.00", "Si -1.36 -0.90 -1.67", "Si 0.86 1.16 -1.90", "Si -2.34 0.44 0.31", "Si 1.10 1.38 1.63", "Si 1.88 -1.52 -0.06", "Si -1.08 -0.82 2.15", "Si 0.68 0.18 3.57", "Si -2.39 2.88 0.17", "Si 3.19 1.06 -2.04", "Si 3.33 -1.17 1.75", "Si 3.37 1.10 1.79", "Si 3.27 -1.20 -1.93", "Si -1.38 -3.31 -1.78", "Si 0.90 3.53 -1.87", "Si -1.32 -3.25 2.13", "Si 0.49 0.02 -4.11", "Si -0.30 4.17 0.05"]}, "in_the_perfect_crystal": {"nearest_atoms": "4 Si at 2.32 Å", "ang_off_its_site": 0.0, "host_atoms_that_moved_over_0.3_bonds": 0, "Lowdin_charge_e": 0.17, "moment_added_to_the_cell_muB": 0.0, "charge_correction_eV": 0.06, "atoms": ["Ir 0.00 0.00 0.00", "Si -2.19 -0.78 0.00", "Si 1.10 -0.78 1.89", "Si 1.10 -0.78 -1.90", "Si 0.00 2.32 0.00", "Si -1.12 3.13 1.93", "Si -3.32 0.01 1.93", "Si -1.12 3.13 -1.94", "Si 2.23 3.13 0.00", "Si -3.32 0.01 -1.94", "Si -0.01 0.01 3.84", "Si 3.34 0.01 -1.91", "Si 3.34 0.01 1.91", "Si -2.20 -3.15 0.00", "Si 1.10 -3.15 1.91", "Si -0.01 0.01 -3.85", "Si 1.10 -3.15 -1.91"]}}, "run_times": ["r²SCAN relaxation of the host alone in the dipole's cell, with a search for lower electronic states, in our DFT code (624 atoms): 403 s on 32 vCPUs (AMD EPYC).", "a search of a defect's sites and shapes, with the learned potential PET-MAD, 2 runs (576 to 624 atoms): 249 to 418 s each on 16 vCPUs (AMD EPYC, Intel Xeon).", "r²SCAN relaxation of the defect in the dipole's cell, with a search for lower electronic states, in our DFT code, 14 runs (624 atoms): 44 to 74 s each on one H100.", "relaxations with a learned potential, and not DFT, 7 runs (576 to 624 atoms): 3 to 15 s each on one shared H100.", "r²SCAN relaxation of the host after the guest has left, in the dipole's cell, with a search for lower electronic states, in our DFT code, 4 runs (624 atoms): 30 to 31 s each on one H100.", "HSE06 single point of the defect in the dipole's cell, with a search for lower electronic states, in our DFT code, 4 runs (624 atoms): 61 to 69 s each on one H100.", "HSE06 single point of the host alone in the dipole's cell, with a search for lower electronic states, in our DFT code (624 atoms): 51 s on one H200.", "r²SCAN relaxation of carriers that the clean core traps, in the dipole's cell, with a search for lower electronic states, in our DFT code, 2 runs (624 atoms): 420 to 443 s each on 32 vCPUs (AMD EPYC).", "dielectric-dependent r²SCAN hybrid single point of the defect in the dipole's cell, with a search for lower electronic states, in our DFT code (624 atoms): 83 s on one H100.", "dielectric-dependent r²SCAN hybrid single point of the host alone in the dipole's cell, with a search for lower electronic states, in our DFT code (624 atoms): 70 s on one H100.", "r²SCAN relaxation of the host alone in the perfect supercell, with a search for lower electronic states, in our DFT code (576 atoms): 321 s on 32 vCPUs (AMD EPYC).", "r²SCAN relaxation of the defect in the perfect supercell, with a search for lower electronic states, in our DFT code, 3 runs (576 atoms): 34 to 64 s each on one H100.", "HSE06 single point of the defect in the perfect supercell, with a search for lower electronic states, in our DFT code, 3 runs (576 atoms): 54 to 69 s each on one H100.", "HSE06 single point of the host alone in the perfect supercell, with a search for lower electronic states, in our DFT code (576 atoms): 47 s on one H100.", "dielectric-dependent r²SCAN hybrid single point of the defect in the perfect supercell, with a search for lower electronic states, in our DFT code (576 atoms): 73 s on one H100.", "dielectric-dependent r²SCAN hybrid single point of the host alone in the perfect supercell, with a search for lower electronic states, in our DFT code (576 atoms): 56 s on one H200."]}